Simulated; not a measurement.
{"material": "amorphous Sr₀.₉Si₀.₁O₁.₁ on GaN", "family": "amorphous insulators on GaN and silicon carbide", "design": {"channel": "GaN", "host": "Sr", "guest": "Si", "share": 0.1, "nitrogen": 0}, "what": "one periodic stack of amorphous Sr₀.₉Si₀.₁O₁.₁ and GaN(0001), with two interfaces", "formula": "Ga120Sr46H18N120O65Si5", "method": "Quenched from the melt with the learned potential PET-MAD, and partly relaxed in r²SCAN with the channel's inner planes held. The barriers use this stack's line-up, HSE06 edges for the channel, and dielectric-dependent PBE0 edges for the vibrating glass. The channel is two mirrored halves, whose backs are capped with hydrogen and face each other across a gap.", "check_against_measurements": {"summary": "Barriers for holes were compared with 18 photoemission values from three groups, mostly of simple oxides on GaN. A change of insulator within one group's values was 0.63 eV off, against 1.03 eV for predicting no change, but among the metal oxides alone it was hardly better than predicting no change. Barriers for electrons failed the same check (1.6 eV off, no better than no change), and oxynitrides, the interface's own dipole and the other properties are unchecked.", "properties": {"barrier for holes": {"bar": "missed, with an error in a change of 0.63 eV, where 0.5 was allowed and predicting no change gives 1.03", "least_change_taken_as_resolved": "0.65 eV"}}, "failed": {"barrier for electrons": "an error in a change of 1.63 eV, against a bar of 0.50 and 1.60 for predicting no change"}}, "known_limit": "Against 12 measured cases on GaN and SiC, ten of this method's conduction edges were within about 0.8 eV, as often high as low. MgO's was about 3 eV too low, and that of an oxide of Al and Ti 1.5 eV too high. So a change in the barrier for electrons between insulators was no better than predicting none.", "caveats": ["By our own rule, a cell is partly crystallised if its cations' strongest Bragg peak is over half a perfect crystal's. Glassy ones have 0.15 to 0.4 of it, and some lie between.", "The hybrid's gaps of these glasses can miss those of real films by about 2 eV either way. Silica's is 9.9 eV against a measured 8.9 (Afanas'ev and Stesmans, 2000), and MgO's barriers on GaN are 2.3 eV for holes and 0.1 for electrons, against a measured 1.2 and 2.8 (Supardan and colleagues, 2019)."], "quench_ps": 13.8, "partly_crystallised": false, "strongest_bragg_peak_of_the_cations": 0.3, "barriers_ev": {"electrons": 1.355, "holes": 0.209}, "r2scan_gap_at_one_k_point_ev": 1.434, "largest_force_left_ev_angstrom": 0.13, "structure_from_learned_potential": {"lattice_angstrom": [[9.567, 5.524, 0.0], [-9.567, 5.524, 0.0], [0.0, 0.0, 51.972]], "sites_fractional": [["Ga", 0.9955, 0.4998, 0.5437], ["Ga", 0.1768, 0.8422, 0.5436], ["Ga", 0.9968, 0.9946, 0.5415], ["Ga", 0.1779, 0.3292, 0.5426], ["Ga", 0.3315, 0.6685, 0.5427], ["Ga", 0.3613, 0.1749, 0.5396], ["Ga", 0.4976, 0.5091, 0.5301], ["Ga", 0.6658, 0.8547, 0.5388], ["Ga", 0.5176, 0.0059, 0.5378], ["Ga", 0.6502, 0.3265, 0.5378], ["Ga", 0.8222, 0.6605, 0.5432], ["Ga", 0.8244, 0.1552, 0.5382], ["N", 0.1637, 0.6672, 0.5299], ["N", 0.3444, 0.0016, 0.5278], ["N", 0.1769, 0.1608, 0.5298], ["N", 0.3268, 0.5023, 0.5268], ["N", 0.4923, 0.8291, 0.5261], ["N", 0.5002, 0.3458, 0.5235], ["N", 0.6662, 0.6803, 0.5287], ["N", 0.8396, 0.0013, 0.5255], ["N", 0.6726, 0.1746, 0.5252], ["N", 0.8254, 0.4951, 0.5291], ["N", 0.9982, 0.8265, 0.5301], ["N", 0.0014, 0.3283, 0.5314], ["Ga", 0.1662, 0.6673, 0.4916], ["Ga", 0.3335, 0.9988, 0.4901], ["Ga", 0.1679, 0.1656, 0.4912], ["Ga", 0.3289, 0.5004, 0.489], ["Ga", 0.498, 0.8317, 0.4893], ["Ga", 0.4996, 0.3324, 0.4871], ["Ga", 0.6707, 0.6715, 0.4894], ["Ga", 0.835, 0.0004, 0.4888], ["Ga", 0.6674, 0.1674, 0.4884], ["Ga", 0.8334, 0.4999, 0.491], ["Ga", 0.0006, 0.8324, 0.4916], ["Ga", 0.0006, 0.3336, 0.4915], ["N", 0.0, 0.5, 0.4776], ["N", 0.1667, 0.8333, 0.4776], ["N", 0.0, 0.0, 0.4776], ["N", 0.1667, 0.3333, 0.4776], ["N", 0.3333, 0.6667, 0.4776], ["N", 0.3333, 0.1667, 0.4776], ["N", 0.5, 0.5, 0.4776], ["N", 0.6667, 0.8333, 0.4776], ["N", 0.5, 0.0, 0.4776], ["N", 0.6667, 0.3333, 0.4776], ["N", 0.8333, 0.6667, 0.4776], ["N", 0.8333, 0.1667, 0.4776], ["Ga", 0.0, 0.5, 0.4399], ["Ga", 0.1667, 0.8333, 0.4399], ["Ga", 0.0, 0.0, 0.4399], ["Ga", 0.1667, 0.3333, 0.4399], ["Ga", 0.3333, 0.6667, 0.4399], ["Ga", 0.3333, 0.1667, 0.4399], ["Ga", 0.5, 0.5, 0.4399], ["Ga", 0.6667, 0.8333, 0.4399], ["Ga", 0.5, 0.0, 0.4399], ["Ga", 0.6667, 0.3333, 0.4399], ["Ga", 0.8333, 0.6667, 0.4399], ["Ga", 0.8333, 0.1667, 0.4399], ["N", 0.1667, 0.6667, 0.4276], ["N", 0.3333, 1.0, 0.4276], ["N", 0.1667, 0.1667, 0.4276], ["N", 0.3333, 0.5, 0.4276], ["N", 0.5, 0.8333, 0.4276], ["N", 0.5, 0.3333, 0.4276], ["N", 0.6667, 0.6667, 0.4276], ["N", 0.8333, 1.0, 0.4276], ["N", 0.6667, 0.1667, 0.4276], ["N", 0.8333, 0.5, 0.4276], ["N", 0.0, 0.8333, 0.4276], ["N", 1.0, 0.3333, 0.4276], ["Ga", 0.1667, 0.6667, 0.3899], ["Ga", 0.3333, 1.0, 0.3899], ["Ga", 0.1667, 0.1667, 0.3899], ["Ga", 0.3333, 0.5, 0.3899], ["Ga", 0.5, 0.8333, 0.3899], ["Ga", 0.5, 0.3333, 0.3899], ["Ga", 0.6667, 0.6667, 0.3899], ["Ga", 0.8333, 1.0, 0.3899], ["Ga", 0.6667, 0.1667, 0.3899], ["Ga", 0.8333, 0.5, 0.3899], ["Ga", 0.0, 0.8333, 0.3899], ["Ga", 1.0, 0.3333, 0.3899], ["N", 0.0, 0.5, 0.3776], ["N", 0.1667, 0.8333, 0.3776], ["N", 0.0, 0.0, 0.3776], ["N", 0.1667, 0.3333, 0.3776], ["N", 0.3333, 0.6667, 0.3776], ["N", 0.3333, 0.1667, 0.3776], ["N", 0.5, 0.5, 0.3776], ["N", 0.6667, 0.8333, 0.3776], ["N", 0.5, 0.0, 0.3776], ["N", 0.6667, 0.3333, 0.3776], ["N", 0.8333, 0.6667, 0.3776], ["N", 0.8333, 0.1667, 0.3776], ["Ga", 0.0, 0.5, 0.34], ["Ga", 0.1667, 0.8333, 0.34], ["Ga", 0.0, 0.0, 0.34], ["Ga", 0.1667, 0.3333, 0.34], ["Ga", 0.3333, 0.6667, 0.34], ["Ga", 0.3333, 0.1667, 0.34], ["Ga", 0.5, 0.5, 0.34], ["Ga", 0.6667, 0.8333, 0.34], ["Ga", 0.5, 0.0, 0.34], ["Ga", 0.6667, 0.3333, 0.34], ["Ga", 0.8333, 0.6667, 0.34], ["Ga", 0.8333, 0.1667, 0.34], ["N", 0.1667, 0.6667, 0.3277], ["N", 0.3333, 1.0, 0.3277], ["N", 0.1667, 0.1667, 0.3277], ["N", 0.3333, 0.5, 0.3277], ["N", 0.5, 0.8333, 0.3277], ["N", 0.5, 0.3333, 0.3277], ["N", 0.6667, 0.6667, 0.3277], ["N", 0.8333, 1.0, 0.3277], ["N", 0.6667, 0.1667, 0.3277], ["N", 0.8333, 0.5, 0.3277], ["N", 0.0, 0.8333, 0.3277], ["N", 1.0, 0.3333, 0.3277], ["H", 0.3333, 1.0, 0.308], ["H", 0.1667, 0.1667, 0.308], ["H", 0.3333, 0.5, 0.308], ["H", 0.5, 0.8333, 0.308], ["H", 0.6667, 0.6667, 0.308], ["H", 0.6667, 0.1667, 0.308], ["H", 0.8333, 0.5, 0.308], ["H", 0.0, 0.8333, 0.308], ["H", 1.0, 0.3333, 0.308], ["Ga", 0.011, 0.5238, 0.0005], ["Ga", 0.1544, 0.8112, 0.0014], ["Ga", 0.9984, 0.9918, 0.9993], ["Ga", 0.1695, 0.3369, 0.0072], ["Ga", 0.3332, 0.6554, 0.9978], ["Ga", 0.3317, 0.1682, 0.9987], ["Ga", 0.5111, 0.4991, 0.9982], ["Ga", 0.6709, 0.8352, 0.9987], ["Ga", 0.4993, 0.9944, 0.9949], ["Ga", 0.6747, 0.3357, 0.9975], ["Ga", 0.8347, 0.666, 0.0113], ["Ga", 0.8493, 0.1725, 0.996], ["N", 0.182, 0.6664, 0.0153], ["N", 0.3278, 0.9929, 0.0086], ["N", 0.1629, 0.164, 0.0125], ["N", 0.3439, 0.497, 0.0127], ["N", 0.4987, 0.83, 0.0099], ["N", 0.5046, 0.3288, 0.0115], ["N", 0.6677, 0.6682, 0.0138], ["N", 0.8382, 0.0041, 0.0116], ["N", 0.6712, 0.163, 0.0085], ["N", 0.8352, 0.4974, 0.0139], ["N", 0.0037, 0.8328, 0.0152], ["N", 0.004, 0.346, 0.0113], ["Ga", 0.169, 0.6664, 0.0513], ["Ga", 0.3339, 0.9991, 0.0484], ["Ga", 0.1664, 0.1645, 0.0505], ["Ga", 0.3368, 0.5025, 0.0504], ["Ga", 0.499, 0.8334, 0.0483], ["Ga", 0.5011, 0.3332, 0.0491], ["Ga", 0.6632, 0.6672, 0.0512], ["Ga", 0.8337, 0.0007, 0.0491], ["Ga", 0.6668, 0.165, 0.0478], ["Ga", 0.8329, 0.4957, 0.0515], ["Ga", 0.0034, 0.8365, 0.0521], ["Ga", 0.9978, 0.3341, 0.05], ["N", 0.0, 0.5, 0.0623], ["N", 0.1667, 0.8333, 0.0623], ["N", 0.0, 0.0, 0.0623], ["N", 0.1667, 0.3333, 0.0623], ["N", 0.3333, 0.6667, 0.0623], ["N", 0.3333, 0.1667, 0.0623], ["N", 0.5, 0.5, 0.0623], ["N", 0.6667, 0.8333, 0.0623], ["N", 0.5, 0.0, 0.0623], ["N", 0.6667, 0.3333, 0.0623], ["N", 0.8333, 0.6667, 0.0623], ["N", 0.8333, 0.1667, 0.0623], ["Ga", 0.0, 0.5, 0.0999], ["Ga", 0.1667, 0.8333, 0.0999], ["Ga", 0.0, 0.0, 0.0999], ["Ga", 0.1667, 0.3333, 0.0999], ["Ga", 0.3333, 0.6667, 0.0999], ["Ga", 0.3333, 0.1667, 0.0999], ["Ga", 0.5, 0.5, 0.0999], ["Ga", 0.6667, 0.8333, 0.0999], ["Ga", 0.5, 0.0, 0.0999], ["Ga", 0.6667, 0.3333, 0.0999], ["Ga", 0.8333, 0.6667, 0.0999], ["Ga", 0.8333, 0.1667, 0.0999], ["N", 0.1667, 0.6667, 0.1123], ["N", 0.3333, 1.0, 0.1123], ["N", 0.1667, 0.1667, 0.1123], ["N", 0.3333, 0.5, 0.1123], ["N", 0.5, 0.8333, 0.1123], ["N", 0.5, 0.3333, 0.1123], ["N", 0.6667, 0.6667, 0.1123], ["N", 0.8333, 1.0, 0.1123], ["N", 0.6667, 0.1667, 0.1123], ["N", 0.8333, 0.5, 0.1123], ["N", 0.0, 0.8333, 0.1123], ["N", 1.0, 0.3333, 0.1123], ["Ga", 0.1667, 0.6667, 0.1499], ["Ga", 0.3333, 1.0, 0.1499], ["Ga", 0.1667, 0.1667, 0.1499], ["Ga", 0.3333, 0.5, 0.1499], ["Ga", 0.5, 0.8333, 0.1499], ["Ga", 0.5, 0.3333, 0.1499], ["Ga", 0.6667, 0.6667, 0.1499], ["Ga", 0.8333, 1.0, 0.1499], ["Ga", 0.6667, 0.1667, 0.1499], ["Ga", 0.8333, 0.5, 0.1499], ["Ga", 0.0, 0.8333, 0.1499], ["Ga", 1.0, 0.3333, 0.1499], ["N", 0.0, 0.5, 0.1622], ["N", 0.1667, 0.8333, 0.1622], ["N", 0.0, 0.0, 0.1622], ["N", 0.1667, 0.3333, 0.1622], ["N", 0.3333, 0.6667, 0.1622], ["N", 0.3333, 0.1667, 0.1622], ["N", 0.5, 0.5, 0.1622], ["N", 0.6667, 0.8333, 0.1622], ["N", 0.5, 0.0, 0.1622], ["N", 0.6667, 0.3333, 0.1622], ["N", 0.8333, 0.6667, 0.1622], ["N", 0.8333, 0.1667, 0.1622], ["Ga", 0.0, 0.5, 0.1999], ["Ga", 0.1667, 0.8333, 0.1999], ["Ga", 0.0, 0.0, 0.1999], ["Ga", 0.1667, 0.3333, 0.1999], ["Ga", 0.3333, 0.6667, 0.1999], ["Ga", 0.3333, 0.1667, 0.1999], ["Ga", 0.5, 0.5, 0.1999], ["Ga", 0.6667, 0.8333, 0.1999], ["Ga", 0.5, 0.0, 0.1999], ["Ga", 0.6667, 0.3333, 0.1999], ["Ga", 0.8333, 0.6667, 0.1999], ["Ga", 0.8333, 0.1667, 0.1999], ["N", 0.1667, 0.6667, 0.2122], ["N", 0.3333, 1.0, 0.2122], ["N", 0.1667, 0.1667, 0.2122], ["N", 0.3333, 0.5, 0.2122], ["N", 0.5, 0.8333, 0.2122], ["N", 0.5, 0.3333, 0.2122], ["N", 0.6667, 0.6667, 0.2122], ["N", 0.8333, 1.0, 0.2122], ["N", 0.6667, 0.1667, 0.2122], ["N", 0.8333, 0.5, 0.2122], ["N", 0.0, 0.8333, 0.2122], ["N", 1.0, 0.3333, 0.2122], ["H", 0.3333, 1.0, 0.2318], ["H", 0.1667, 0.1667, 0.2318], ["H", 0.3333, 0.5, 0.2318], ["H", 0.5, 0.8333, 0.2318], ["H", 0.6667, 0.6667, 0.2318], ["H", 0.6667, 0.1667, 0.2318], ["H", 0.8333, 0.5, 0.2318], ["H", 0.0, 0.8333, 0.2318], ["H", 1.0, 0.3333, 0.2318], ["Sr", 0.2113, 0.9415, 0.7525], ["O", 0.2136, 0.8932, 0.5781], ["O", 0.7504, 0.7561, 0.9127], ["Sr", 0.0028, 0.9633, 0.7026], ["O", 0.5114, 0.3232, 0.864], ["O", 0.9973, 0.9388, 0.9664], ["O", 0.7251, 0.1881, 0.6934], ["O", 0.3816, 0.419, 0.9141], ["Si", 0.4883, 0.9712, 0.9263], ["O", 0.6051, 0.7786, 0.6201], ["Sr", 0.7752, 0.2536, 0.9336], ["O", 0.8048, 0.3703, 0.8943], ["Sr", 0.833, 0.6815, 0.9517], ["O", 0.5526, 0.5198, 0.9645], ["Sr", 0.7277, 0.385, 0.5982], ["Sr", 0.4216, 0.1478, 0.712], ["Sr", 0.4592, 0.8017, 0.7504], ["O", 0.5828, 0.6473, 0.8599], ["O", 0.4524, 0.089, 0.9144], ["Sr", 0.7715, 0.6916, 0.6493], ["O", 0.8798, 0.0188, 0.6611], ["O", 0.389, 0.5676, 0.7395], ["O", 0.4774, 0.0402, 0.751], ["O", 0.2667, 0.1974, 0.7434], ["O", 0.3638, 0.6768, 0.5771], ["Sr", 0.992, 0.732, 0.5998], ["Sr", 0.5145, 0.5568, 0.5941], ["O", 0.4166, 0.8113, 0.6455], ["O", 0.1936, 0.9183, 0.8621], ["O", 0.0759, 0.6213, 0.8107], ["O", 0.3524, 0.7402, 0.8002], ["O", 0.7655, 0.6187, 0.5768], ["Sr", 0.397, 0.385, 0.6585], ["Sr", 0.1192, 0.4727, 0.7387], ["Sr", 0.1552, 0.4628, 0.602], ["O", 0.2324, 0.8952, 0.7987], ["O", 0.1702, 0.6973, 0.7629], ["O", 0.681, 0.8261, 0.9647], ["Sr", 0.858, 0.1146, 0.8136], ["O", 0.051, 0.1939, 0.6244], ["Sr", 0.219, 0.4772, 0.8088], ["O", 0.1527, 0.1654, 0.6687], ["O", 0.6635, 0.9988, 0.5632], ["Sr", 0.6912, 0.8776, 0.8757], ["Sr", 0.4523, 0.9114, 0.6012], ["Sr", 0.6952, 0.323, 0.6563], ["Sr", 0.0847, 0.7132, 0.677], ["Sr", 0.305, 0.1325, 0.8831], ["Sr", 0.18, 0.1141, 0.595], ["Sr", 0.5046, 0.0209, 0.8008], ["Sr", 0.8042, 0.0306, 0.6073], ["O", 0.9824, 0.503, 0.5787], ["Sr", 0.9961, 0.8321, 0.8266], ["Si", 0.11, 0.1733, 0.7508], ["O", 0.6842, 0.1608, 0.6205], ["O", 0.0362, 0.9474, 0.6327], ["Sr", 0.1465, 0.6323, 0.9339], ["Sr", 0.9825, 0.8449, 0.887], ["Sr", 0.4996, 0.6622, 0.937], ["Sr", 0.7824, 0.8056, 0.762], ["O", 0.4828, 0.991, 0.9583], ["Sr", 0.6456, 0.9493, 0.6785], ["Sr", 0.5971, 0.6218, 0.7105], ["Sr", 0.699, 0.5355, 0.8892], ["Sr", 0.8514, 0.9823, 0.9371], ["O", 0.2435, 0.345, 0.5757], ["O", 0.8675, 0.6362, 0.8568], ["Sr", 0.1821, 0.2782, 0.9411], ["O", 0.7163, 0.3743, 0.9634], ["O", 0.0312, 0.5009, 0.6972], ["O", 0.0157, 0.0017, 0.7554], ["O", 0.7808, 0.2852, 0.8265], ["Sr", 0.4412, 0.4234, 0.7646], ["O", 0.8741, 0.9625, 0.8437], ["Si", 0.2048, 0.7381, 0.7935], ["O", 0.3098, 0.1891, 0.9645], ["O", 0.0458, 0.6691, 0.9748], ["Sr", 0.1921, 0.9619, 0.9424], ["O", 0.9613, 0.9962, 0.5755], ["O", 0.1191, 0.2735, 0.775], ["O", 0.035, 0.2064, 0.7261], ["O", 0.5155, 0.2252, 0.565], ["O", 0.8973, 0.5726, 0.6362], ["O", 0.5416, 0.6754, 0.6673], ["O", 0.676, 0.9499, 0.7842], ["O", 0.8617, 0.7097, 0.6918], ["Sr", 0.506, 0.3225, 0.9395], ["Sr", 0.9575, 0.4805, 0.8544], ["Sr", 0.9773, 0.2728, 0.6847], ["Sr", 0.367, 0.4585, 0.8688], ["O", 0.0234, 0.7407, 0.9224], ["O", 0.9189, 0.202, 0.9623], ["O", 0.6456, 0.0107, 0.9164], ["O", 0.3734, 0.8132, 0.9172], ["O", 0.1999, 0.9264, 0.7056], ["Sr", 0.7451, 0.1255, 0.741], ["Si", 0.4735, 0.7027, 0.6413], ["Si", 0.0344, 0.0803, 0.6468], ["O", 0.554, 0.3697, 0.6892], ["Sr", 0.6336, 0.188, 0.8664], ["O", 0.8695, 0.3715, 0.7509], ["O", 0.5498, 0.9453, 0.8454], ["O", 0.284, 0.5896, 0.9648], ["O", 0.6911, 0.5495, 0.7482], ["Sr", 0.7958, 0.466, 0.7151], ["O", 0.1097, 0.08, 0.9134], ["O", 0.5678, 0.4265, 0.6265], ["Sr", 0.5835, 0.7566, 0.8179], ["O", 0.6715, 0.8739, 0.7221], ["Sr", 0.31, 0.7897, 0.8589], ["Sr", 0.8561, 0.5131, 0.782], ["Sr", 0.6408, 0.5055, 0.8299], ["O", 0.439, 0.4979, 0.8087], ["O", 0.7935, 0.6936, 0.8001], ["O", 0.3569, 0.5484, 0.6305], ["O", 0.202, 0.5263, 0.8544]]}, "structure_after_r2scan": {"lattice_angstrom": [[9.567, 5.524, 0.0], [-9.567, 5.524, 0.0], [0.0, 0.0, 51.972]], "sites_fractional": [["Ga", 0.9928, 0.4963, 0.5436], ["Ga", 0.1714, 0.8392, 0.5439], ["Ga", 0.9945, 0.9937, 0.5421], ["Ga", 0.177, 0.3274, 0.5427], ["Ga", 0.3298, 0.6681, 0.5427], ["Ga", 0.3561, 0.1696, 0.5393], ["Ga", 0.4968, 0.5083, 0.5311], ["Ga", 0.6639, 0.8549, 0.5388], ["Ga", 0.5159, 0.0105, 0.5391], ["Ga", 0.6507, 0.3237, 0.537], ["Ga", 0.8165, 0.6561, 0.5422], ["Ga", 0.8234, 0.1533, 0.5384], ["N", 0.1608, 0.6652, 0.5299], ["N", 0.339, 0.997, 0.5276], ["N", 0.1745, 0.1589, 0.5296], ["N", 0.3263, 0.5013, 0.5269], ["N", 0.4909, 0.8317, 0.5266], ["N", 0.4987, 0.344, 0.5243], ["N", 0.6637, 0.6799, 0.528], ["N", 0.838, 0.9998, 0.5255], ["N", 0.6729, 0.1727, 0.5248], ["N", 0.8247, 0.493, 0.5285], ["N", 0.9939, 0.8245, 0.5302], ["N", 0.0006, 0.3267, 0.5312], ["Ga", 0.1658, 0.6673, 0.4919], ["Ga", 0.3331, 0.998, 0.4903], ["Ga", 0.1674, 0.1651, 0.4913], ["Ga", 0.3291, 0.5005, 0.4894], ["Ga", 0.4978, 0.8322, 0.4898], ["Ga", 0.4993, 0.3327, 0.4876], ["Ga", 0.6699, 0.6714, 0.4895], ["Ga", 0.8349, 0.0002, 0.489], ["Ga", 0.6674, 0.1667, 0.4883], ["Ga", 0.8336, 0.4996, 0.4908], ["Ga", 0.0001, 0.8323, 0.4919], ["Ga", 0.0003, 0.3331, 0.4917], ["N", 0.0, 0.5, 0.4776], ["N", 0.1667, 0.8333, 0.4776], ["N", 0.0, 0.0, 0.4776], ["N", 0.1667, 0.3333, 0.4776], ["N", 0.3333, 0.6667, 0.4776], ["N", 0.3333, 0.1667, 0.4776], ["N", 0.5, 0.5, 0.4776], ["N", 0.6667, 0.8333, 0.4776], ["N", 0.5, 0.0, 0.4776], ["N", 0.6667, 0.3333, 0.4776], ["N", 0.8333, 0.6667, 0.4776], ["N", 0.8333, 0.1667, 0.4776], ["Ga", 0.0, 0.5, 0.4399], ["Ga", 0.1667, 0.8333, 0.4399], ["Ga", 0.0, 0.0, 0.4399], ["Ga", 0.1667, 0.3333, 0.4399], ["Ga", 0.3333, 0.6667, 0.4399], ["Ga", 0.3333, 0.1667, 0.4399], ["Ga", 0.5, 0.5, 0.4399], ["Ga", 0.6667, 0.8333, 0.4399], ["Ga", 0.5, 0.0, 0.4399], ["Ga", 0.6667, 0.3333, 0.4399], ["Ga", 0.8333, 0.6667, 0.4399], ["Ga", 0.8333, 0.1667, 0.4399], ["N", 0.1667, 0.6667, 0.4276], ["N", 0.3333, 1.0, 0.4276], ["N", 0.1667, 0.1667, 0.4276], ["N", 0.3333, 0.5, 0.4276], ["N", 0.5, 0.8333, 0.4276], ["N", 0.5, 0.3333, 0.4276], ["N", 0.6667, 0.6667, 0.4276], ["N", 0.8333, 1.0, 0.4276], ["N", 0.6667, 0.1667, 0.4276], ["N", 0.8333, 0.5, 0.4276], ["N", 0.0, 0.8333, 0.4276], ["N", 1.0, 0.3333, 0.4276], ["Ga", 0.1667, 0.6667, 0.3899], ["Ga", 0.3333, 1.0, 0.3899], ["Ga", 0.1667, 0.1667, 0.3899], ["Ga", 0.3333, 0.5, 0.3899], ["Ga", 0.5, 0.8333, 0.3899], ["Ga", 0.5, 0.3333, 0.3899], ["Ga", 0.6667, 0.6667, 0.3899], ["Ga", 0.8333, 1.0, 0.3899], ["Ga", 0.6667, 0.1667, 0.3899], ["Ga", 0.8333, 0.5, 0.3899], ["Ga", 0.0, 0.8333, 0.3899], ["Ga", 1.0, 0.3333, 0.3899], ["N", 0.0, 0.5, 0.3776], ["N", 0.1667, 0.8333, 0.3776], ["N", 0.0, 0.0, 0.3776], ["N", 0.1667, 0.3333, 0.3776], ["N", 0.3333, 0.6667, 0.3776], ["N", 0.3333, 0.1667, 0.3776], ["N", 0.5, 0.5, 0.3776], ["N", 0.6667, 0.8333, 0.3776], ["N", 0.5, 0.0, 0.3776], ["N", 0.6667, 0.3333, 0.3776], ["N", 0.8333, 0.6667, 0.3776], ["N", 0.8333, 0.1667, 0.3776], ["Ga", 0.0, 0.5, 0.34], ["Ga", 0.1667, 0.8333, 0.34], ["Ga", 0.0, 0.0, 0.34], ["Ga", 0.1667, 0.3333, 0.34], ["Ga", 0.3333, 0.6667, 0.34], ["Ga", 0.3333, 0.1667, 0.34], ["Ga", 0.5, 0.5, 0.34], ["Ga", 0.6667, 0.8333, 0.34], ["Ga", 0.5, 0.0, 0.34], ["Ga", 0.6667, 0.3333, 0.34], ["Ga", 0.8333, 0.6667, 0.34], ["Ga", 0.8333, 0.1667, 0.34], ["N", 0.1667, 0.6667, 0.3277], ["N", 0.3333, 1.0, 0.3277], ["N", 0.1667, 0.1667, 0.3277], ["N", 0.3333, 0.5, 0.3277], ["N", 0.5, 0.8333, 0.3277], ["N", 0.5, 0.3333, 0.3277], ["N", 0.6667, 0.6667, 0.3277], ["N", 0.8333, 1.0, 0.3277], ["N", 0.6667, 0.1667, 0.3277], ["N", 0.8333, 0.5, 0.3277], ["N", 0.0, 0.8333, 0.3277], ["N", 1.0, 0.3333, 0.3277], ["H", 0.3333, 1.0, 0.308], ["H", 0.1667, 0.1667, 0.308], ["H", 0.3333, 0.5, 0.308], ["H", 0.5, 0.8333, 0.308], ["H", 0.6667, 0.6667, 0.308], ["H", 0.6667, 0.1667, 0.308], ["H", 0.8333, 0.5, 0.308], ["H", 0.0, 0.8333, 0.308], ["H", 1.0, 0.3333, 0.308], ["Ga", 0.0099, 0.524, 0.0002], ["Ga", 0.1537, 0.8137, 0.0016], ["Ga", 0.9942, 0.993, 0.9993], ["Ga", 0.1691, 0.3407, 0.0062], ["Ga", 0.3273, 0.6533, 0.998], ["Ga", 0.3272, 0.1686, 0.9983], ["Ga", 0.508, 0.5003, 0.9982], ["Ga", 0.6669, 0.8357, 0.9985], ["Ga", 0.4995, 1.0, 0.9954], ["Ga", 0.6719, 0.3375, 0.9973], ["Ga", 0.8379, 0.6682, 0.0099], ["Ga", 0.8449, 0.174, 0.9961], ["N", 0.1787, 0.6673, 0.0153], ["N", 0.3267, 0.9953, 0.0089], ["N", 0.1596, 0.166, 0.0124], ["N", 0.3431, 0.4991, 0.0132], ["N", 0.4945, 0.8309, 0.0099], ["N", 0.5012, 0.3295, 0.0113], ["N", 0.6694, 0.6692, 0.0131], ["N", 0.8339, 0.0047, 0.0116], ["N", 0.67, 0.1665, 0.0092], ["N", 0.8342, 0.4981, 0.0139], ["N", 0.0039, 0.8363, 0.0153], ["N", 0.0024, 0.3462, 0.0113], ["Ga", 0.1687, 0.6666, 0.0512], ["Ga", 0.3335, 0.9995, 0.0483], ["Ga", 0.1659, 0.1651, 0.0501], ["Ga", 0.3364, 0.5022, 0.0504], ["Ga", 0.4981, 0.8333, 0.0481], ["Ga", 0.5006, 0.333, 0.0488], ["Ga", 0.6639, 0.6672, 0.0506], ["Ga", 0.8331, 0.001, 0.0489], ["Ga", 0.6669, 0.1659, 0.0478], ["Ga", 0.8327, 0.4963, 0.0511], ["Ga", 0.0029, 0.8364, 0.0519], ["Ga", 0.9978, 0.3342, 0.0498], ["N", 0.0, 0.5, 0.0623], ["N", 0.1667, 0.8333, 0.0623], ["N", 0.0, 0.0, 0.0623], ["N", 0.1667, 0.3333, 0.0623], ["N", 0.3333, 0.6667, 0.0623], ["N", 0.3333, 0.1667, 0.0623], ["N", 0.5, 0.5, 0.0623], ["N", 0.6667, 0.8333, 0.0623], ["N", 0.5, 0.0, 0.0623], ["N", 0.6667, 0.3333, 0.0623], ["N", 0.8333, 0.6667, 0.0623], ["N", 0.8333, 0.1667, 0.0623], ["Ga", 0.0, 0.5, 0.0999], ["Ga", 0.1667, 0.8333, 0.0999], ["Ga", 0.0, 0.0, 0.0999], ["Ga", 0.1667, 0.3333, 0.0999], ["Ga", 0.3333, 0.6667, 0.0999], ["Ga", 0.3333, 0.1667, 0.0999], ["Ga", 0.5, 0.5, 0.0999], ["Ga", 0.6667, 0.8333, 0.0999], ["Ga", 0.5, 0.0, 0.0999], ["Ga", 0.6667, 0.3333, 0.0999], ["Ga", 0.8333, 0.6667, 0.0999], ["Ga", 0.8333, 0.1667, 0.0999], ["N", 0.1667, 0.6667, 0.1123], ["N", 0.3333, 1.0, 0.1123], ["N", 0.1667, 0.1667, 0.1123], ["N", 0.3333, 0.5, 0.1123], ["N", 0.5, 0.8333, 0.1123], ["N", 0.5, 0.3333, 0.1123], ["N", 0.6667, 0.6667, 0.1123], ["N", 0.8333, 1.0, 0.1123], ["N", 0.6667, 0.1667, 0.1123], ["N", 0.8333, 0.5, 0.1123], ["N", 0.0, 0.8333, 0.1123], ["N", 1.0, 0.3333, 0.1123], ["Ga", 0.1667, 0.6667, 0.1499], ["Ga", 0.3333, 1.0, 0.1499], ["Ga", 0.1667, 0.1667, 0.1499], ["Ga", 0.3333, 0.5, 0.1499], ["Ga", 0.5, 0.8333, 0.1499], ["Ga", 0.5, 0.3333, 0.1499], ["Ga", 0.6667, 0.6667, 0.1499], ["Ga", 0.8333, 1.0, 0.1499], ["Ga", 0.6667, 0.1667, 0.1499], ["Ga", 0.8333, 0.5, 0.1499], ["Ga", 0.0, 0.8333, 0.1499], ["Ga", 1.0, 0.3333, 0.1499], ["N", 0.0, 0.5, 0.1622], ["N", 0.1667, 0.8333, 0.1622], ["N", 0.0, 0.0, 0.1622], ["N", 0.1667, 0.3333, 0.1622], ["N", 0.3333, 0.6667, 0.1622], ["N", 0.3333, 0.1667, 0.1622], ["N", 0.5, 0.5, 0.1622], ["N", 0.6667, 0.8333, 0.1622], ["N", 0.5, 0.0, 0.1622], ["N", 0.6667, 0.3333, 0.1622], ["N", 0.8333, 0.6667, 0.1622], ["N", 0.8333, 0.1667, 0.1622], ["Ga", 0.0, 0.5, 0.1999], ["Ga", 0.1667, 0.8333, 0.1999], ["Ga", 0.0, 0.0, 0.1999], ["Ga", 0.1667, 0.3333, 0.1999], ["Ga", 0.3333, 0.6667, 0.1999], ["Ga", 0.3333, 0.1667, 0.1999], ["Ga", 0.5, 0.5, 0.1999], ["Ga", 0.6667, 0.8333, 0.1999], ["Ga", 0.5, 0.0, 0.1999], ["Ga", 0.6667, 0.3333, 0.1999], ["Ga", 0.8333, 0.6667, 0.1999], ["Ga", 0.8333, 0.1667, 0.1999], ["N", 0.1667, 0.6667, 0.2122], ["N", 0.3333, 1.0, 0.2122], ["N", 0.1667, 0.1667, 0.2122], ["N", 0.3333, 0.5, 0.2122], ["N", 0.5, 0.8333, 0.2122], ["N", 0.5, 0.3333, 0.2122], ["N", 0.6667, 0.6667, 0.2122], ["N", 0.8333, 1.0, 0.2122], ["N", 0.6667, 0.1667, 0.2122], ["N", 0.8333, 0.5, 0.2122], ["N", 0.0, 0.8333, 0.2122], ["N", 1.0, 0.3333, 0.2122], ["H", 0.3333, 1.0, 0.2318], ["H", 0.1667, 0.1667, 0.2318], ["H", 0.3333, 0.5, 0.2318], ["H", 0.5, 0.8333, 0.2318], ["H", 0.6667, 0.6667, 0.2318], ["H", 0.6667, 0.1667, 0.2318], ["H", 0.8333, 0.5, 0.2318], ["H", 0.0, 0.8333, 0.2318], ["H", 1.0, 0.3333, 0.2318], ["Sr", 0.2096, 0.9789, 0.7556], ["O", 0.1977, 0.8855, 0.5784], ["O", 0.7249, 0.754, 0.9127], ["Sr", 0.0212, 0.9959, 0.7042], ["O", 0.4783, 0.3229, 0.8641], ["O", 0.9769, 0.9338, 0.9665], ["O", 0.6945, 0.1974, 0.6945], ["O", 0.3593, 0.4169, 0.9136], ["Si", 0.4736, 0.9783, 0.9286], ["O", 0.5973, 0.7835, 0.6195], ["Sr", 0.7578, 0.2539, 0.9332], ["O", 0.7689, 0.3665, 0.8936], ["Sr", 0.8091, 0.6791, 0.9512], ["O", 0.5352, 0.5181, 0.9641], ["Sr", 0.6858, 0.3543, 0.598], ["Sr", 0.451, 0.176, 0.7141], ["Sr", 0.4358, 0.8211, 0.7518], ["O", 0.5519, 0.6483, 0.8602], ["O", 0.426, 0.0852, 0.9154], ["Sr", 0.791, 0.7366, 0.6532], ["O", 0.8607, 0.0322, 0.6612], ["O", 0.3615, 0.5807, 0.743], ["O", 0.4726, 0.0722, 0.755], ["O", 0.2351, 0.2201, 0.7498], ["O", 0.3558, 0.6705, 0.5771], ["Sr", 0.9658, 0.6966, 0.5987], ["Sr", 0.5011, 0.5484, 0.5952], ["O", 0.4101, 0.8161, 0.6466], ["O", 0.1584, 0.9211, 0.8616], ["O", 0.0439, 0.6198, 0.8066], ["O", 0.3219, 0.7417, 0.8007], ["O", 0.7459, 0.5988, 0.5748], ["Sr", 0.3717, 0.3815, 0.6581], ["Sr", 0.0972, 0.4896, 0.7401], ["Sr", 0.1498, 0.4556, 0.6019], ["O", 0.2062, 0.8991, 0.801], ["O", 0.1648, 0.7296, 0.7607], ["O", 0.6632, 0.8219, 0.9645], ["Sr", 0.8387, 0.1195, 0.8125], ["O", 0.0395, 0.2053, 0.6243], ["Sr", 0.1831, 0.4779, 0.8085], ["O", 0.1291, 0.1898, 0.6709], ["O", 0.6656, 0.0023, 0.5634], ["Sr", 0.6591, 0.8799, 0.8753], ["Sr", 0.4464, 0.9179, 0.6024], ["Sr", 0.6589, 0.3251, 0.6553], ["Sr", 0.1148, 0.7516, 0.683], ["Sr", 0.2737, 0.1324, 0.8834], ["Sr", 0.1758, 0.1112, 0.5978], ["Sr", 0.5021, 0.0486, 0.802], ["Sr", 0.7934, 0.0329, 0.6073], ["O", 0.9727, 0.4915, 0.5785], ["Sr", 0.9571, 0.8335, 0.8255], ["Si", 0.0709, 0.1777, 0.7546], ["O", 0.6531, 0.1429, 0.6199], ["O", 0.0303, 0.9661, 0.6368], ["Sr", 0.124, 0.6276, 0.9344], ["Sr", 0.9529, 0.8373, 0.887], ["Sr", 0.4776, 0.6598, 0.9369], ["Sr", 0.7537, 0.8106, 0.7604], ["O", 0.5022, 0.0267, 0.9597], ["Sr", 0.625, 0.9592, 0.6789], ["Sr", 0.5447, 0.6196, 0.7115], ["Sr", 0.661, 0.5341, 0.8885], ["Sr", 0.8327, 0.9813, 0.9367], ["O", 0.2422, 0.341, 0.5756], ["O", 0.8353, 0.6349, 0.856], ["Sr", 0.1649, 0.2793, 0.9415], ["O", 0.7075, 0.3818, 0.9633], ["O", 0.029, 0.5205, 0.6981], ["O", 0.989, 0.0044, 0.7557], ["O", 0.729, 0.2833, 0.8236], ["Sr", 0.4239, 0.4401, 0.7666], ["O", 0.8413, 0.962, 0.8431], ["Si", 0.1798, 0.7463, 0.7919], ["O", 0.2947, 0.1854, 0.9645], ["O", 0.0385, 0.6731, 0.9754], ["Sr", 0.17, 0.9573, 0.9415], ["O", 0.9589, 0.0007, 0.5758], ["O", 0.0481, 0.2524, 0.7802], ["O", 0.0046, 0.217, 0.7293], ["O", 0.5128, 0.2027, 0.5632], ["O", 0.8325, 0.5544, 0.6339], ["O", 0.5438, 0.6886, 0.6671], ["O", 0.653, 0.9574, 0.7842], ["O", 0.8983, 0.7469, 0.693], ["Sr", 0.4897, 0.3203, 0.9392], ["Sr", 0.9174, 0.4749, 0.8535], ["Sr", 0.9541, 0.286, 0.6866], ["Sr", 0.3334, 0.4614, 0.8675], ["O", 0.001, 0.7363, 0.9223], ["O", 0.9042, 0.2027, 0.962], ["O", 0.6233, 0.0113, 0.9156], ["O", 0.3532, 0.8159, 0.9259], ["O", 0.2257, 0.9687, 0.7082], ["Sr", 0.7338, 0.142, 0.7424], ["Si", 0.4705, 0.7106, 0.6414], ["Si", 0.0185, 0.0986, 0.6483], ["O", 0.545, 0.3943, 0.6885], ["Sr", 0.5962, 0.1841, 0.8664], ["O", 0.8474, 0.3914, 0.7491], ["O", 0.5189, 0.9473, 0.8457], ["O", 0.2562, 0.5679, 0.9665], ["O", 0.6606, 0.558, 0.7461], ["Sr", 0.7914, 0.5019, 0.7135], ["O", 0.0817, 0.0762, 0.9141], ["O", 0.4953, 0.3601, 0.6227], ["Sr", 0.556, 0.7592, 0.8174], ["O", 0.6339, 0.8764, 0.7225], ["Sr", 0.2673, 0.7925, 0.8495], ["Sr", 0.8109, 0.5055, 0.7822], ["Sr", 0.6043, 0.5011, 0.83], ["O", 0.4011, 0.4952, 0.8109], ["O", 0.7474, 0.6911, 0.7997], ["O", 0.3518, 0.5555, 0.6312], ["O", 0.1634, 0.5272, 0.8535]]}, "definitions": "The barrier for holes is the channel's valence edge less the insulator's, and that for electrons is the insulator's conduction edge less the channel's. By our own rule, the glass's valence edge passes over one filled level for every 20 anions, which in oxides usually puts it 0.2 to 0.7 eV under the highest, and with nitrogen can put it further. Its conduction edge passes over up to as many empty levels that are spread over fewer than ten atoms.", "run_times": ["r²SCAN and HSE06 on the channel's crystal (4 atoms): 11 s on 16 vCPUs (Intel Xeon).", "melt, quench and vibrations of the glass with PET-MAD, 6 runs (103 atoms): 1,619 to 1,664 s each on 4 vCPUs (AMD EPYC).", "r²SCAN relaxation of the glass in the DFT code, 6 runs (103 atoms): 164 to 720 s each on 16 vCPUs (AMD EPYC, Intel Xeon).", "levels of the glass in the DFT code, once with HSE06 and twice with dielectric-dependent PBE0, 6 runs (103 atoms): 266 to 634 s each on 16 vCPUs (AMD EPYC, Intel Xeon).", "melt and quench of the insulator on the channel with PET-MAD, 10 runs (284 atoms): 746 to 1,723 s each on 16 vCPUs (AMD EPYC, Intel Xeon).", "r²SCAN relaxation of the stack in the DFT code, 10 runs (374 atoms): 569 to 1,271 s each on 16 vCPUs (AMD EPYC, Intel Xeon)."]}